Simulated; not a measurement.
{"material": "ZrO2 with Mn on 3.12% of the cation sites and compensating vacancies on 1.56% of the O sites, stress-free", "series": ["ZrO2 with 1 X on cation sites and 1 anion vacancy, in a cell of 32 formula units, stress-free: the element X changes", "Fluorite oxides with 1 Mn on cation sites and 1 anion vacancy, in a cell of 32 formula units, stress-free: the host changes", "ZrO2 with n Mn on cation sites and n anion vacancies, in a cell of 32 formula units, stress-free: the number n changes"], "method": "Plane-wave PAW DFT in our DFT code, with static nuclei, in a neutral periodic cell of 32 formula units, Zr31MnO63. Structures were searched with the learned potential PET-MAD, which also proposed the steps, and relaxed on r²SCAN+rVV10's forces at the k-point (¼, ¼, ¼). Values in r²SCAN, PBEsol and LDA are each relaxed again in that functional, on its own lattice, and HSE06's are single points on the r²SCAN+rVV10 structures. Energies, gaps and charges are taken on four k-points that include Γ, after a search for lower electronic states, which also tries spin in the main method, and in the others if the gap is narrow. A gap is between the last filled and the first empty level there, a defect's included. The smooth cutoff is centred at 570 eV, or 510 eV in HSE06. The cell's edges are free and its angles held, but for the monoclinic phase's own. The polar phase's long axis is a, its polar and spacer layers alternate along b, and its polar axis is c. Space groups are those of the pure oxides. Each phase was tested for a plateau by relaxing its atoms further, towards 0.001 eV/Å, and then its cell if they moved, and any fall of over 0.5 meV per formula unit was kept. The cations are in one fixed quasi-random arrangement. The moments of Mn start high and parallel, and there is no Hubbard U. VASP 6.6.1 repeated the r²SCAN+rVV10 points at (¼, ¼, ¼) and 600 eV. Coordinations are Hoppe's effective ones, with their weighted bond lengths. PET-MAD tried each compensating vacancy or guest anion on each site in turn, separately in each stress-free phase. The search for the tetragonal phase leans against forms in which Hf and Zr lose their eighth bond, and of two searches for a sevenfold phase, one that keeps it whole is preferred to one that half collapses. Two cells' levels are lined up by the mean electrostatic potential at their O atoms. There is no vibrational, surface or interface energy.", "known_errors": ["The checks against measurements give mean differences, for r²SCAN+rVV10 unless another method is named. Our marks were set beforehand. A value's is in brackets, and changes between compositions or stresses have to be within 50% of their size, with 80% going the right way.", "The polar phase's lattice constants, against measured ones of HfO2 with Ce, Y or Zr and of ZrO2: 0.6% off on 16 values (mark 1%). This met our marks.", "The HSE06 gap, against a film of Hf0.5Zr0.5O2: 6% too high on 1 value (mark 10%). This met our marks.", "The tetragonal phase's energy over the monoclinic's at 0 K, against the heats of that change in hot HfO2 and ZrO2: 28% too high on 2 values (mark 30%); the change is 98% off. This missed our marks.", "Whether the dopants with which one lab found a high remanent polarisation (Y, La, Sr, Ba, Nd, Sm and Er) favour polar over monoclinic HfO2, at 6.25%, more than those with a low one (Al, Ga, In, Mg, Co and Ni): 42 of 42 pairs go the right way. This met our marks. The order within either group wasn't tested.", "Which way HfO2's phases move with more Y, Sr, Ba, Mg or Ce, against experiment: 5 of 6 go the right way. This met our marks. The wrong one is Mg's.", "Other dopants weren't checked, nor the effects of vacancies or strain.", "VASP's r²SCAN+rVV10 differs by 6% on 23 energies (of 36 meV per formula unit on average).", "In undoped crystals, on 33 energies (of 47 meV per formula unit on average), the differences from the RPA are 6% for r²SCAN+rVV10, 33% for r²SCAN, 13% for PBEsol, 35% for LDA and 50% for HSE06.", "A doped cell's stress-free phases are searched twice, the second time harder. So a lower form may remain.", "Another quasi-random arrangement of the dopants changed 84 energies between phases by 24% on average, and 28 meV per formula unit at most."], "energy_over_the_polar_phase_meV_per_formula_unit": {"monoclinic (P2₁/c)": {"r²SCAN+rVV10": -30.2, "r²SCAN": -46.2, "PBEsol": -47.8, "LDA": -34.9, "HSE06": -59.5, "r²SCAN+rVV10 in VASP": -31.0, "methods_agree_on_the_sign": "yes"}, "antipolar orthorhombic (Pbca)": {"r²SCAN+rVV10": -10.9, "r²SCAN": -7.3, "PBEsol": -8.1, "LDA": -9.8, "HSE06": -5.2, "r²SCAN+rVV10 in VASP": -10.8, "methods_agree_on_the_sign": "yes"}, "tetragonal (P4₂/nmc)": {"r²SCAN+rVV10": 17.4, "r²SCAN": 22.1, "PBEsol": 17.6, "LDA": 0.9, "HSE06": 22.3, "r²SCAN+rVV10 in VASP": 17.3, "methods_agree_on_the_sign": "too close to tell"}}, "lowest_of_these": {"r²SCAN+rVV10": "monoclinic", "r²SCAN": "monoclinic", "PBEsol": "monoclinic", "LDA": "monoclinic", "HSE06": "monoclinic", "r²SCAN+rVV10 in VASP": "monoclinic"}, "changes": {"from": "ZrO2, stress-free", "the monoclinic (P2₁/c) phase's energy over the polar phase's, in meV per formula unit": {"r²SCAN+rVV10": 4.0, "r²SCAN": 4.2, "PBEsol": 4.9, "LDA": 4.6, "HSE06": 3.2, "methods_agree_on_the_sign": "yes"}, "the antipolar orthorhombic (Pbca) phase's energy over the polar phase's, in meV per formula unit": {"r²SCAN+rVV10": 2.9, "r²SCAN": 2.7, "PBEsol": 3.1, "LDA": 3.4, "HSE06": 2.2, "methods_agree_on_the_sign": "yes"}, "the tetragonal (P4₂/nmc) phase's energy over the polar phase's, in meV per formula unit": {"r²SCAN+rVV10": -9.4, "r²SCAN": -8.3, "PBEsol": -8.4, "LDA": -9.2, "HSE06": -9.4, "methods_agree_on_the_sign": "yes"}, "the polar phase's gap, in eV": {"r²SCAN+rVV10": -2.34, "r²SCAN": -2.26, "PBEsol": -2.46, "LDA": -2.81, "HSE06": -1.97, "methods_agree_on_the_sign": "yes"}, "the polar phase's last filled and first empty levels, in eV": {"HSE06": [1.47, -0.5]}}, "phases": {"polar orthorhombic (Pca2₁)": {"search": "PET-MAD relaxed 91 starts, of which 91 kept this phase, and r²SCAN+rVV10 refined 8.", "r²SCAN+rVV10": {"a_b_c_A": [5.265, 5.058, 5.095], "volume_per_cation_site_A3": 33.92, "by_element": {"Mn": {"coordination": 5.6, "bond_A": 2.163, "bader_charge_e": 1.5}, "Zr": {"coordination": 6.7, "bond_A": 2.143, "bader_charge_e": 2.69}, "O": {"coordination": 3.4, "bond_A": 2.143, "bader_charge_e": -1.35}}, "mean_anion_shifts_from_fluorite_A": {"tetragonal_along_a": 0.348, "polar_along_c": 0.277, "antipolar_along_c": 0.274}, "moment_muB": 5.0, "rms_shift_from_the_pure_phase_A": 0.07}, "r²SCAN": {"a_b_c_A": [5.281, 5.07, 5.109]}, "PBEsol": {"a_b_c_A": [5.251, 5.047, 5.082]}, "LDA": {"a_b_c_A": [5.206, 5.013, 5.042]}, "gap_eV": {"r²SCAN+rVV10": 2.06, "r²SCAN": 2.14, "PBEsol": 1.41, "LDA": 1.09, "HSE06": 3.55}, "lowest_sites_found": [{"what": "anion vacancy", "bonded_sites": ["Mn", "Zr", "Zr"], "nearest_dopant_A": 2.0}]}, "monoclinic (P2₁/c)": {"search": "PET-MAD relaxed 91 starts, of which 91 kept this phase, and r²SCAN+rVV10 refined 4.", "r²SCAN+rVV10": {"a_b_c_A": [5.306, 5.139, 5.214], "angles_deg": [90.0, 90.0, 99.2], "volume_per_cation_site_A3": 35.09, "by_element": {"Mn": {"coordination": 5.7, "bond_A": 2.164, "bader_charge_e": 1.52}, "Zr": {"coordination": 6.6, "bond_A": 2.139, "bader_charge_e": 2.68}, "O": {"coordination": 3.4, "bond_A": 2.14, "bader_charge_e": -1.34}}, "moment_muB": 5.0}, "r²SCAN": {"a_b_c_A": [5.336, 5.16, 5.212], "angles_deg": [90.0, 90.0, 99.3]}, "PBEsol": {"a_b_c_A": [5.303, 5.134, 5.197], "angles_deg": [90.0, 90.0, 99.5]}, "LDA": {"a_b_c_A": [5.251, 5.093, 5.165], "angles_deg": [90.0, 90.0, 99.5]}, "gap_eV": {"r²SCAN+rVV10": 1.79, "r²SCAN": 1.9, "PBEsol": 1.17, "LDA": 0.85, "HSE06": 3.32}, "last_filled_and_first_empty_levels'_shifts_from_the_polar_phase_eV": {"HSE06": [0.2, -0.03]}, "lowest_sites_found": [{"what": "anion vacancy", "bonded_sites": ["Mn", "Zr", "Zr"], "nearest_dopant_A": 2.0}]}, "antipolar orthorhombic (Pbca)": {"search": "PET-MAD relaxed 91 starts, of which 91 kept this phase, and r²SCAN+rVV10 refined 12.", "r²SCAN+rVV10": {"a_b_c_A": [5.257, 5.03, 5.096], "volume_per_cation_site_A3": 33.69, "by_element": {"Mn": {"coordination": 5.9, "bond_A": 2.186, "bader_charge_e": 1.51}, "Zr": {"coordination": 6.7, "bond_A": 2.146, "bader_charge_e": 2.69}, "O": {"coordination": 3.4, "bond_A": 2.145, "bader_charge_e": -1.35}}, "moment_muB": 5.0}, "r²SCAN": {"a_b_c_A": [5.266, 5.044, 5.111]}, "PBEsol": {"a_b_c_A": [5.243, 5.02, 5.083]}, "LDA": {"a_b_c_A": [5.205, 4.984, 5.042]}, "gap_eV": {"r²SCAN+rVV10": 2.21, "r²SCAN": 2.33, "PBEsol": 1.53, "LDA": 1.17, "HSE06": 3.74}, "last_filled_and_first_empty_levels'_shifts_from_the_polar_phase_eV": {"HSE06": [-0.21, -0.01]}, "lowest_sites_found": [{"what": "anion vacancy", "bonded_sites": ["Mn", "Zr", "Zr"], "nearest_dopant_A": 2.0}]}, "tetragonal (P4₂/nmc)": {"search": "PET-MAD relaxed 91 starts, of which 91 kept this phase, and r²SCAN+rVV10 refined 10.", "r²SCAN+rVV10": {"a_b_c_A": [5.188, 5.083, 5.083], "volume_per_cation_site_A3": 33.51, "by_element": {"Mn": {"coordination": 5.2, "bond_A": 2.157, "bader_charge_e": 1.52}, "Zr": {"coordination": 6.7, "bond_A": 2.155, "bader_charge_e": 2.69}, "O": {"coordination": 3.4, "bond_A": 2.155, "bader_charge_e": -1.35}}, "moment_muB": 5.0, "rms_shift_from_the_pure_phase_A": 0.09, "share_of_Hf_and_Zr_with_eight_bonds_of_those_that_vacancies_allow": 1}, "r²SCAN": {"a_b_c_A": [5.213, 5.095, 5.095]}, "PBEsol": {"a_b_c_A": [5.167, 5.071, 5.071]}, "LDA": {"a_b_c_A": [5.101, 5.032, 5.032]}, "gap_eV": {"r²SCAN+rVV10": 2.63, "r²SCAN": 2.72, "PBEsol": 1.93, "LDA": 1.65, "HSE06": 4.2}, "last_filled_and_first_empty_levels'_shifts_from_the_polar_phase_eV": {"HSE06": [-0.26, 0.39]}, "lowest_sites_found": [{"what": "anion vacancy", "bonded_sites": ["Mn", "Zr", "Zr", "Zr"], "nearest_dopant_A": 2.1}]}, "non-polar orthorhombic (Pbcn)": {"search": "PET-MAD relaxed 123 starts, of which 85 kept this phase, and r²SCAN+rVV10 refined 4.", "not_found": "In r²SCAN+rVV10 it relaxed to a structure nearer to the polar phase. It ended 0.07 Å rms from the pure polar phase, with 0 atoms over 0.7 Å from its sites, and 5% of the way to the antipolar phase. That end lies at +0.0 meV per formula unit from the polar phase."}}, "r²SCAN+rVV10_structure_of_the_polar_phase": {"cell_A": [[10.53, 0.0, 0.0], [0.0, 10.115, 0.0], [0.0, 0.0, 10.191]], "fractional_positions": {"Mn": "0.0252 0.0196 0.0119", "Zr": "0.0165 0.0086 0.4971; 0.9856 0.2393 0.2462; 0.9859 0.2395 0.7507; 0.0148 0.5121 0.0017; 0.0167 0.5043 0.4966; 0.9853 0.7429 0.2519; 0.9906 0.7350 0.7344; 0.2331 0.0095 0.2494; 0.2298 0.0093 0.7531; 0.2644 0.2411 0.9980; 0.2658 0.2400 0.4996; 0.2344 0.5093 0.2483; 0.2349 0.5064 0.7514; 0.2628 0.7461 0.9985; 0.2671 0.7430 0.4999; 0.5163 0.0104 0.9989; 0.5168 0.0095 0.4993; 0.4841 0.2413 0.2499; 0.4847 0.2398 0.7480; 0.5103 0.5054 0.0014; 0.5159 0.5080 0.5018; 0.4824 0.7418 0.2513; 0.4835 0.7426 0.7500; 0.7375 0.0115 0.2455; 0.7379 0.0106 0.7478; 0.7679 0.2398 0.9981; 0.7670 0.2410 0.4990; 0.7353 0.5044 0.2529; 0.7353 0.5080 0.7545; 0.7484 0.7380 0.0116; 0.7639 0.7420 0.5010", "O": "0.1376 0.1506 0.1295; 0.1168 0.1455 0.3762; 0.1337 0.1419 0.6242; 0.1235 0.1554 0.8726; 0.0652 0.4133 0.1800; 0.1846 0.4089 0.4288; 0.0679 0.4091 0.6784; 0.1848 0.4154 0.9341; 0.1324 0.6482 0.1243; 0.1168 0.6435 0.3753; 0.1352 0.6422 0.6229; 0.1109 0.6459 0.8729; 0.0675 0.9109 0.1941; 0.1865 0.9115 0.4337; 0.0653 0.9088 0.6780; 0.1683 0.9043 0.9258; 0.3856 0.1061 0.1240; 0.3671 0.1061 0.3750; 0.3843 0.1055 0.6249; 0.3674 0.1036 0.8752; 0.3184 0.3424 0.1801; 0.4348 0.3395 0.4323; 0.3174 0.3402 0.6804; 0.4335 0.3393 0.9277; 0.3823 0.6071 0.1261; 0.3660 0.6061 0.3760; 0.3849 0.6062 0.6261; 0.3623 0.6085 0.8761; 0.3183 0.8426 0.1781; 0.4344 0.8409 0.4296; 0.3160 0.8403 0.6817; 0.4331 0.8429 0.9295; 0.6338 0.1444 0.1237; 0.6178 0.1432 0.3734; 0.6342 0.1449 0.6238; 0.6163 0.1436 0.8743; 0.5664 0.4084 0.1810; 0.6834 0.4089 0.4309; 0.5686 0.4108 0.6833; 0.6851 0.4142 0.9334; 0.6290 0.6398 0.1309; 0.6152 0.6441 0.3784; 0.6364 0.6435 0.6297; 0.6095 0.6429 0.8799; 0.5723 0.9044 0.1736; 0.6851 0.9091 0.4273; 0.5687 0.9090 0.6786; 0.6946 0.9096 0.9287; 0.8825 0.1087 0.1231; 0.8678 0.1049 0.3734; 0.8848 0.1067 0.6222; 0.8647 0.1114 0.8704; 0.8174 0.3403 0.1791; 0.9330 0.3396 0.4271; 0.8162 0.3423 0.6782; 0.9297 0.3517 0.9234; 0.8797 0.6061 0.1255; 0.8648 0.6061 0.3766; 0.8853 0.6019 0.6252; 0.8662 0.6407 0.8782; 0.8215 0.8427 0.1727; 0.9343 0.8370 0.4346; 0.8216 0.8410 0.6832"}}, "run_times": ["one phase's search with PET-MAD, and its r²SCAN+rVV10 relaxations in our DFT code, 10 runs (95 atoms): 558 to 2,196 s each on 8 vCPUs (AMD EPYC).", "tighter r²SCAN+rVV10 relaxations of the phases in our DFT code, 4 runs (95 atoms): 118 to 134 s each on 8 vCPUs (Intel Xeon).", "r²SCAN+rVV10 single points in our DFT code, with a search for lower electronic states and Bader charges (95 atoms): 2,479 s on 16 vCPUs (Intel Xeon).", "the phases, bands and saddle relaxed again in r²SCAN, in our DFT code, with steps from PET-MAD (95 atoms): 2,842 s on 8 vCPUs (AMD EPYC).", "tighter r²SCAN relaxations of the phases in our DFT code (95 atoms): 363 s on 8 vCPUs (Intel Xeon).", "r²SCAN single points in our DFT code, with a search for lower electronic states (95 atoms): 638 s on 16 vCPUs (AMD EPYC).", "the phases, bands and saddle relaxed again in PBEsol, in our DFT code, with steps from PET-MAD (95 atoms): 1,585 s on 8 vCPUs (AMD EPYC).", "tighter PBEsol relaxations of the phases in our DFT code (95 atoms): 281 s on 8 vCPUs (Intel Xeon).", "PBEsol single points in our DFT code, with a search for lower electronic states (95 atoms): 389 s on 16 vCPUs (AMD EPYC).", "the phases, bands and saddle relaxed again in LDA, in our DFT code, with steps from PET-MAD (95 atoms): 1,691 s on 8 vCPUs (AMD EPYC).", "tighter LDA relaxations of the phases in our DFT code (95 atoms): 216 s on 8 vCPUs (Intel Xeon).", "LDA single points in our DFT code, with a search for lower electronic states (95 atoms): 1,071 s on 16 vCPUs (Intel Xeon).", "HSE06 single points in our DFT code, with a search for lower electronic states (95 atoms): 7,978 s on 16 vCPUs (AMD EPYC)."]}